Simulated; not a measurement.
{"formula": "Na3VO3S", "space_group": "R3c", "property": "relaxed structure and formation energy", "method": {"name": "r²SCAN", "program": "dft", "known_error": "On oxides and halides in our tests, it missed measured formation enthalpies by 0.07 eV per atom and volumes by 1% on average. Its competing phases and elements may have used any of our builds. Put on one zero, their energies agreed within 0.13 meV per atom in nine of ten, but about one magnetic run in fifty ended in another state."}, "notes": ["A learned potential took the relaxation's first steps, and DFT finished it. No distortion of lower symmetry was looked for, except any that an order of spins or orbitals brings, so the crystal may be unstable against one.", "The hull is built from a list of measured and predicted phases of these elements, in the same method. Most of those were relaxed by a learned potential and then loosely by DFT, which in a few left the potential's cell as it was.", "In our tests the cohesive energies of 22 transition metals missed by 0.4 eV per atom on average, and a compound carries its elements' errors in proportion.", "The formation energy is relative to bcc Na, bcc V, O₂ molecules and orthorhombic S₈.", "Our list of phases has no other structure of this formula, so none was compared.", "In a chromate or an alkali metal's vanadate, the gap in r²SCAN can be too wide, as four were by 15 to 23% in our tests."], "structure": {"cell": {"a": 8.51, "c": 12.164}, "sites": [["Na", "18b", -0.0003, 0.309, 0], ["V", "6a", 0, 0, 0.2176], ["O", "18b", 0.0002, 0.1888, 0.1742], ["S", "6a", 0, 0, 0.4009]], "relaxed_in": "r²SCAN", "before_relaxation": {"source": "a calculated one from the Materials Project", "space_group": "R3c", "cell": {"a": 8.665, "c": 12.376}, "sites": [["Na", "18b", 0.0019, 0.3073, 0], ["V", "6a", 0, 0, 0.2176], ["O", "18b", 0.0034, 0.1911, 0.1742], ["S", "6a", 0, 0, 0.3994]]}}, "values": {"formation_energy_eV_per_atom": -2.1, "energy_above_hull_meV_per_atom": 0, "cohesive_energy_eV_per_atom": 4.52, "band_gap_eV": 3.39, "gap_is_direct": true, "least_direct_gap_eV": 3.39, "density_g_per_cm3": 2.61, "volume_Å3_per_atom": 15.9, "magnetic_order": "none", "dimensions_of_bonding": 3, "is_polar": true, "nearest_neighbours_Å": {"V–O": 1.69, "V–S": 2.23, "Na–O": 2.35}, "neighbours": {"Na": "4 O at 2.35 to 2.65 Å, 2 S at 2.89 and 3.06 Å and 1 V at 3.01 Å", "V": "3 O at 1.69 Å and 1 S at 2.23 Å [VO₃S tetrahedron]", "O": "1 V at 1.69 Å and 4 Na at 2.35 to 2.65 Å", "S": "1 V at 2.23 Å and 6 Na (3 at 2.89 and 3 at 3.06 Å)"}, "shortest_distances_of_other_pairs_Å": {"Na–Na": 3.34}, "lowest_mixture_of_other_formulas": [{"formula": "Na3VO4", "space_group": "Pmn2_1", "share_of_atoms": 0.5, "formation_energy_eV_per_atom": -2.343, "structure_is_from": "the Materials Project"}, {"formula": "Na3VO2S2", "space_group": "Pbca", "share_of_atoms": 0.5, "formation_energy_eV_per_atom": -1.843, "structure_is_from": "the Materials Project"}], "energy_above_that_mixture_meV_per_atom": -7}, "notes_on_the_results": {"notes": ["Through its 4 O and 2 S, Na shares edges with 6 Na and 2 V, and corners with 10 Na (Na–O/S–Na 104 to 173°) and 2 V. Through its 3 O and 1 S, V shares edges with 6 Na, and corners with 6 Na.", "The relaxed crystal is itself among the listed phases, one from the Materials Project, and the Materials Project or the COD lists a sample in its space group.", "No moments survive from a start with parallel spins.", "The band gap is direct, at Γ."]}, "run_times": {"relaxation_and_ground_state": ["r²SCAN single point, 2 runs (16 atoms): 12 s (175 k-points) and 19 s (50 k-points, spin-polarised) on 4 vCPUs (AMD EPYC).", "r²SCAN relaxation (16 atoms, 50 k-points, 6 steps): 16 s on 4 vCPUs (AMD EPYC).", "r²SCAN single point with band energies, 2 runs (16 atoms, 50 k-points): 7 s (bands at 3 k-points) and 25 s (bands at 43 k-points) on 4 vCPUs (AMD EPYC).", "Together these used 5.3 vCPU-minutes."]}}